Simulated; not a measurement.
{"formula": "Pd3ZnIn2", "space_group": "P4/mmm", "property": "Bader charges", "method": {"name": "r²SCAN, with Bader's analysis of the density", "program": "our DFT code", "known_error": "In our tests on over 100 crystals, our DFT code's and VASP's mean charges of an element differed by 0.01 e in the median, and by about 0.3 e at most, in perchlorates, where our DFT code's match a calculation with all the electrons."}, "notes": ["Sites are numbered by element in the order of the structure's list, and are given only where an element's atoms differ by 0.05 e or more.", "A Bader charge is not an oxidation state: in a salt it's usually smaller, and in an alloy it also counts how the atoms share the space.", "Our own script averages the atoms' charges, and gives any maximum of the density on a bond between two like atoms of a non-metal or metalloid to those atoms.", "Electrons between the atoms, as in an electride, count as an atom's unless the density has a maximum there."], "structure": {"cell": {"a": 3.188, "c": 9.605}, "sites": [["Pd", "1a", 0, 0, 0], ["Pd", "2g", 0, 0, 0.3495], ["Zn", "1d", 0.5, 0.5, 0.5], ["In", "2h", 0.5, 0.5, 0.176]], "relaxed_in": "r²SCAN", "starting_structure": "a calculated one from the Alexandria database"}, "values": {"mean_charges_e": {"Pd": -0.57, "Zn": 0.46, "In": 0.63}, "charges_of_unlike_sites_e": {"Pd1": -0.62, "Pd2": -0.55}, "mean_basin_volumes_Å3": {"Pd": 17.9, "Zn": 11.9, "In": 15.9}}, "ground_state": {"method": "r²SCAN", "program": "our DFT code", "energy_above_hull_meV_per_atom": 25, "magnetic_order": "none"}, "run_times": {"this_property": ["Our DFT code, r²SCAN single point with Bader charges (6 atoms, 968 k-points): 17 s on 4 vCPUs (AMD EPYC)."]}}